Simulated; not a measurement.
{"formula": "LiInS2", "space_group": "Pna2_1", "property": "an insulator's quasiparticle gap, as photoemission measures it", "method": {"name": "G₀W₀, starting from the crystal as relaxed in r²SCAN", "program": "dft", "settings": {"start": "HSE06"}, "as_run": ["G₀W₀ from HSE06, by the DFT code, on the structure that r²SCAN relaxed in the DFT code, with the screening's full dependence on frequency and without spin–orbit coupling or phonons."], "by_quantity": ["band gap, least direct gap: G₀W₀ from HSE06"], "in_general": "One step of many-body perturbation theory corrects a starting functional's band edges for screened exchange and correlation. Excitons, phonons and spin–orbit coupling, which usually lower absorption edges, are left out. Started from r²SCAN it averaged 0.1 eV above 24 simple solids' measured gaps, and started from HSE06 0.3, scattering by 0.2. From r²SCAN, shallow filled d levels left gaps too narrow, by 1.4 eV in CuCl and 0.5 in ZnO, probably partly because our basis is incomplete. The DFT code calculates the quasiparticle levels. Our own scripts extrapolate them in plane waves and k-points, interpolate the corrections onto the crystal's denser bands, and for heavy atoms may estimate spin–orbit coupling from its effect in r²SCAN."}, "notes": ["G₀W₀ from HSE06, by the DFT code, on the structure that r²SCAN relaxed in the DFT code, with the screening's full dependence on frequency and without spin–orbit coupling or phonons."], "values": {"band_gap_by_G₀W₀_from_HSE06_in_eV": 4.11, "least_direct_gap_by_G₀W₀_from_HSE06_in_eV": 4.11, "excess_of_the_least_direct_gap_over_the_band_gap_by_G₀W₀_from_HSE06_in_eV": 0}, "structure": {"cell": {"a": 6.934, "b": 8.095, "c": 6.527}, "sites": [["Li", "4a", 0.0852, 0.1242, 0], ["In", "4a", 0.0812, 0.6256, 0.0019], ["S", "4a", 0.081, 0.6279, 0.3818], ["S", "4a", 0.083, 0.1231, 0.3751]], "relaxed_in": "r²SCAN", "starting_structure": "a measured one from the Crystallography Open Database"}, "notes_on_the_results": {"notes": ["Band gap by G₀W₀: 4.11 eV, direct, at Γ.", "In HSE06, G₀W₀'s two edge states lie 3.32 eV apart. With bare exact exchange in place of HSE06's exchange and correlation they would lie 9.3 eV apart, so screening takes back 5.2 eV. The quasiparticles' weights Z are 0.79 at the top and 0.82 at the bottom.", "Convergence: 16 k-points, with the screening and the empty bands cut off at 100 eV, give an unconverged 4.02 eV. Extrapolating the mesh, from 8 and 16 points, changes that by 0.00 eV. Extrapolating the basis, by runs with harder PAW files and cutoffs of up to 260 eV on a coarser mesh, from r²SCAN, and by a remainder that is fitted to higher cutoffs in small cells, changes it by +0.09 eV. The numerical error is about ±0.05 eV, mostly from the basis.", "Spin–orbit coupling narrows r²SCAN's gap by 0.02 eV."], "on_the_method": {"caveats": ["The numerical error is about ±0.05 eV, mostly from the basis."], "uncertainty_of_the_calculation": {"band gap": "0.05 eV"}}}, "run_times": {"this_calculation": ["G₀W₀@HSE06 quasiparticle energies with their ground state (16 atoms, 8 k-points, 888 bands, 100 eV screening cutoff): 4.2 min on 4 vCPUs (Intel Xeon).", "G₀W₀@HSE06 quasiparticle energies with their ground state (16 atoms, 16 k-points, 888 bands, 100 eV screening cutoff): 1.9 min on 16 vCPUs (AMD EPYC).", "G₀W₀@r²SCAN quasiparticle energies with their ground state, 3 runs (16 atoms, 2 k-points): from 15 s (888 bands, 100 eV screening cutoff) to 1.7 min (1,835 bands, 165 eV screening cutoff) on 4 vCPUs, summing to 2.3 min.", "G₀W₀@r²SCAN quasiparticle energies with their ground state (16 atoms, 2 k-points, 3,560 bands, 260 eV screening cutoff): 78 s on 16 vCPUs (AMD EPYC).", "r²SCAN single point with band energies (16 atoms, 36 k-points, bands at 2 k-points): 7 s on 4 vCPUs (AMD EPYC).", "r²SCAN+SOC single point with band energies (16 atoms, 36 k-points, with a search for the band edges over many further k-points): 11 s on 16 vCPUs (AMD EPYC).", "Together these used 80 vCPU-minutes."]}}